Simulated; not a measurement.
{"formula": "La5InTe8", "space_group": "I-4", "property": "piezoelectric response", "method": {"name": "r²SCAN+rVV10, from the Berry phases and stresses of strained cells, the Born charges and the vibrations at Γ, at 0 K, with the response to a field in r²SCAN", "program": "dft", "known_error": "In our tests of r²SCAN on three crystals like wurtzite, d₃₃ was 2 to 20% from the measured one, and a soft crystal's coefficients, or those whose electrons' and atoms' parts largely cancel, can be much further off."}, "notes": ["The coefficients are the independent ones of one domain, in Voigt's notation, with x along a and y in the plane of a and b. e is for a held strain, and d for a free crystal. Both change sign in the inverted crystal.", "The values leave out spin–orbit coupling.", "The remaining notes are on the crystal's structure and ground state.", "Without spin–orbit coupling, a narrow gap in r²SCAN+rVV10 of a compound of Sb, Te, Hg or Tl can be too wide as well as too narrow."], "values": {"largest_longitudinal_e_C_per_m2": 0.32, "largest_longitudinal_d_pC_per_N": 7.4, "largest_shear_d_pC_per_N": 13.4, "size_of_hydrostatic_d_pC_per_N": 0.0, "largest_longitudinal_g_mV_m_per_N": 33.7, "largest_thickness_coupling_k2_percent": 0.6, "largest_shear_thickness_coupling_k2_percent": 1.8, "largest_clamped_film_e31f_C_per_m2": 0.4, "largest_harvesting_figure_GPa": 0.74, "e_C_per_m2": {"e14": -0.27, "e15": -0.13, "e31": -0.01, "e36": -0.24}, "d_pC_per_N": {"d14": -12.1, "d15": -5.8, "d31": 0.6, "d36": -12.9}, "elastic_constants_GPa": {"C11": 96.9, "C12": 24.0, "C13": 27.0, "C33": 103, "C44": 22.3, "C66": 18.8, "C16": 4.0}}, "structure": {"cell": {"a": 9.718, "c": 9.682}, "sites": [["La", "2a", 0, 0, 0], ["La", "8g", 0.1297, 0.2473, 0.6214], ["In", "2c", 0, 0.5, 0.25], ["Te", "8g", 0.0753, 0.3223, 0.9421], ["Te", "8g", 0.0769, 0.1697, 0.2981]], "relaxed_in": "r²SCAN+rVV10", "starting_structure": "a guess, made by putting other elements into another crystal's structure, and relaxing or resizing it with learned potentials"}, "ground_state": {"method": "r²SCAN+rVV10", "program": "dft", "energy_above_hull_meV_per_atom": 20, "magnetic_order": "none"}, "notes_on_the_results": {"notes": ["The longitudinal e is largest in size along (x, y, z) = (0.66, 0.47, 0.58), at −0.32 C/m². Of that, −0.19 comes from the electrons with the atoms held, and −0.13 from the atoms' shifts.", "A plate's most nearly longitudinal thickness vibration has a coupling k² of up to 0.6%, with the plate's normal along (x, y, z) = (0.64, 0.51, 0.57). Along it, the static permittivity with the cell held is 24.5, and the stiffness against stretching is 79 GPa. A shear thickness vibration's k² is up to 1.8%, with the normal along (x, y, z) = (0.85, 0.53, 0.00). Its motion is along (x, y, z) = (0.00, 0.00, 1.00), with an e of 0.30 C/m² in size and a stiffness at zero field of 22.3 GPa. The static permittivity along that normal is 24.9.", "In a film that its substrate holds in the plane, the transverse coefficient e₃₁,f, which is the charge on its faces for a stretch in the plane, is up to 0.40 C/m² in size, with the film's normal along (x, y, z) = (0.52, 0.73, 0.44). With that normal, e₃₁,f is +0.40 C/m² for a stretch along (x, y, z) = (0.72, −0.11, −0.68), against +0.06 for one across that. Of the +0.40, +0.22 comes from the electrons with the atoms held, and +0.18 from the atoms' shifts, to which the vibration at 106 cm⁻¹ (56% La and 43% Te, by kinetic energy) gives +0.10. The harvesting figure e₃₁,f²/ε is up to 0.74 GPa, with the normal along (x, y, z) = (0.52, 0.73, 0.44), where the film's relative permittivity is 24.8.", "In size, the largest longitudinal d is 7.4 pC/N, along (x, y, z) = (0.65, 0.49, 0.58). The largest voltage coefficient g of a plate with electrodes on its faces, which is d over the free crystal's permittivity, both along its normal, is 33.7 mV m/N, along (x, y, z) = (0.65, 0.49, 0.59). The largest shear coefficient of any cut is 13.4 pC/N in size, with the field along (x, y, z) = (0.22, 0.98, 0.00), and the shear in the plane normal to the field. The crystal isn't polar, so an equal pressure on all sides gives no polarisation."]}, "run_times": {"this_property": ["r²SCAN+rVV10 finite-difference Γ-point phonons with their ground state (14 atoms, 4×4×4 k-mesh): 5.2 min on 16 vCPUs (Intel Xeon).", "r²SCAN DFPT permittivity and Born charges with their ground state (14 atoms, 4×4×4 k-mesh, further k-points of its own for the field's response): 90 s on 16 vCPUs (Intel Xeon).", "r²SCAN+rVV10 single point with Berry-phase polarisation (14 atoms, 4×4×4 k-mesh): 58 s on 4 vCPUs (Intel Xeon).", "r²SCAN+rVV10 single point with Berry-phase polarisation, 4 runs (14 atoms, 4×4×4 k-mesh): 23 to 64 s each on 16 vCPUs (Intel Xeon), summing to 2.6 min.", "Together these used 2.6 vCPU-hours."]}}